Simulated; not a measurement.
{"formula": "Rb2AgRhBr6", "space_group": "P-3m1", "property": "effective masses", "method": {"name": "r²SCAN+rVV10 without spin–orbit coupling or phonons, as the bare bands' conductivity masses, averaged over each edge's carriers at 300 K", "program": "The DFT code and BoltzTraP2 26.3.1"}, "notes": ["A carrier's mass is the harmonic mean over directions.", "The distance to the next band is the least at one k-point, among the states within 0.1 eV of the edge.", "The remaining notes are on the crystal's structure and ground state.", "r²SCAN+rVV10 puts Cu's and Ag's filled d levels too high, so such a compound's gap is typically 1 to 2 eV too narrow, and can close."], "caution": "Some of these results are doubtful; see the notes after them.", "structure": {"cell": {"a": 7.283, "c": 6.659}, "sites": [["Rb", "2d", "1/3", "2/3", 0.28], ["Ag", "1a", 0, 0, 0], ["Rh", "1b", 0, 0, 0.5], ["Br", "6i", 0.1643, 0.8357, 0.714]], "relaxed_in": "r²SCAN+rVV10", "starting_structure": "a calculated one, made by putting other elements into a structure from the Materials Project or the Crystallography Open Database and relaxing it with the learned potential PET-OMat"}, "values": {"electron_mass_mₑ": 1.0, "electron_masses_by_direction_mₑ": {"in the ab plane": 0.73, "along c": 5.9}, "electron_density_of_states_mass_mₑ": 2.7, "effective_density_of_conduction_states_at_300_K_per_cm3": 1.1e+20, "conduction_bottom_at": "L", "distance_to_the_next_conduction_band_eV": 0.45, "hole_mass_mₑ": 3.0, "hole_masses_by_direction_mₑ": {"in the ab plane": 3.9, "along c": 2.1}, "hole_density_of_states_mass_mₑ": 5.6, "effective_density_of_valence_states_at_300_K_per_cm3": 3.3e+20, "valence_top_at": "M", "distance_to_the_next_valence_band_eV": 0.0}, "ground_state": {"method": "r²SCAN+rVV10", "program": "dft", "energy_above_hull_meV_per_atom": 19, "magnetic_order": "none"}, "notes_on_the_results": {"notes": ["The gap of these bands, 1.20 eV, is well under HSE06's with spin–orbit coupling, 2.19, but HSE06 can overstate the gaps of such compounds, so either may be the nearer."], "on_the_method": {"known_error": "We have no test on bands as narrow as its holes', whose masses depend strongly on the functional, and whose real carriers often hop as small polarons."}}, "run_times": {"this_property": ["r²SCAN+rVV10 single point with band energies (10 atoms, 48 k-points, bands at 27 k-points): 16 s on 4 vCPUs (Intel Xeon).", "r²SCAN+rVV10 single point with band energies, 4 runs (10 atoms, 48 k-points): from 7 s (bands at 255 k-points) to 17 s (bands at 320 k-points) on 16 vCPUs (Intel Xeon), summing to 47 s.", "BoltzTraP2, band interpolation and Boltzmann transport (10 atoms, 4 bands, 417 irreducible k-points): 4 s on 4 vCPUs (AMD EPYC).", "Together these used 14 vCPU-minutes."]}}